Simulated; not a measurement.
{"formula": "CsRbAgSb", "space_group": "Ama2", "property": "orbital make-up of the electronic states", "method": {"name": "r²SCAN+rVV10, with Löwdin's projections of the states", "program": "our DFT code", "known_error": "In our tests on 61 crystals, our DFT code and VASP agreed within 0.05 eV on a centre and 1 point on a share nine times in ten, but another choice of orbitals often changes a share by 10 to 60% of itself, and typically moves a centre by 0.1 eV, or by 0.3 for an early metal's d and 0.7 for a metal's p."}, "notes": ["Our DFT code projects the states on free atoms' orbitals, made orthogonal by Löwdin's method, and our own script averages over energy, so counts and shares are approximate.", "A shell's centre is the mean energy of the middle 80% of its filled states, over all its element's atoms, and its marks are the means around their 10% and 90% points. Its count includes its share of the bonds, so a formally empty shell has one too.", "The shares of the highest filled and the lowest empty state are means over any states that are degenerate with them. Those within 0.3 eV can differ, since a flatter band nearby can outweigh that state.", "The empty d shell of Cs isn't projected on, so the other atoms' shares take in part of that weight.", "These states are calculated without spin–orbit coupling, which would split Cs 5p, Rb 4p and Sb 5p.", "The remaining notes are on the crystal's structure and ground state.", "The gap in r²SCAN+rVV10 is typically 20 to 30% too narrow, by our tests."], "caution": "Some of these results are doubtful; see the notes after them.", "values": {"filled_shells": {"Cs 5p": {"electrons_per_atom": 6.0, "centre_eV": -9.4, "lower_mark_eV": -9.7, "upper_mark_eV": -9.0}, "Rb 4p": {"electrons_per_atom": 6.0, "centre_eV": -12.14, "lower_mark_eV": -12.2, "upper_mark_eV": -12.0}, "Ag 4d": {"electrons_per_atom": 9.9, "centre_eV": -3.85, "lower_mark_eV": -4.3, "upper_mark_eV": -3.4}, "Sb 5s": {"electrons_per_atom": 1.7, "centre_eV": -7.99, "lower_mark_eV": -9.0, "upper_mark_eV": -5.4}, "Sb 5p": {"electrons_per_atom": 4.5, "centre_eV": -0.81, "lower_mark_eV": -3.1, "upper_mark_eV": -0.1}}, "shares_within_0.3_eV_of_the_valence_band_top_percent": {"Sb 5p": 82, "Ag 4d": 5, "the rest": 13}, "shares_within_0.3_eV_of_the_conduction_band_bottom_percent": {"Sb 5p": 9, "Sb 5s": 2, "Ag 4d": 1, "the rest": 88}, "shares_of_the_highest_filled_state_percent": {"Sb 5p": 76, "Ag 4d": 7, "the rest": 17}, "shares_of_the_lowest_empty_state_percent": {"Sb 5p": 3, "the rest": 96}}, "structure": {"cell": {"a": 6.602, "b": 8.428, "c": 11.22}, "sites": [["Cs", "4b", 0.25, 0.1516, 0], ["Rb", "4b", 0.25, 0.1535, 0.3378], ["Ag", "4a", 0, 0, 0.6749], ["Sb", "4b", 0.25, 0.2517, 0.6676]], "relaxed_in": "r²SCAN+rVV10", "starting_structure": "a calculated one from the Open Quantum Materials Database"}, "ground_state": {"method": "r²SCAN+rVV10", "program": "our DFT code", "energy_above_hull_meV_per_atom": 10, "magnetic_order": "none"}, "notes_on_the_results": {"notes": ["Energies are from the valence-band top, and states are counted down to −12 eV, or −17 for Cs 5p, Rb 4p, Sb 5s and Sb 5p. A shell may have gaps between its marks, so its centre is a mean and needn't be a level. Weight in a distant band can pull a mark far out, and the centre too.", "The highest energy at which Cs 5p holds most of the states is −9.18 eV, and the next band begins 0.55 eV above that. The highest energy at which Rb 4p holds most of the states is −12.03 eV, and the next band begins 2.25 eV above that.", "The rest of the states lies in shells that aren't named, such as most elements' outer s, or in no orbital, as between the atoms. At the conduction-band bottom it is so large that the named shells are a poor description. Most metals' empty p shells aren't projected on, so their neighbours' counts and shares take in part of that weight.", "The remaining notes are on the crystal's structure and ground state.", "The crystal lies 10 meV per atom above another structure of this formula, one from OQMD in space group P2_1/m."]}, "run_times": {"this_property": ["Our DFT code, r²SCAN+rVV10 single point with density of states (8 atoms, 4×4×4 k-mesh, 9×9×9 k-mesh for the density of states): 36 s on 16 vCPUs (Intel Xeon)."]}}